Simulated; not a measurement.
{"formula": "Y2Pt6Ge", "space_group": "P-3m1", "property": "optical response and colour of a metal", "method": {"name": "r²SCAN", "program": "dft", "known_error": "In our tests on 21 metals, its reflectance near 633 nm missed the measured one by 4 percentage points in the median, but by 19 to 28 in copper, TiN and AuAl₂, and in an earlier test by 38 in VN."}, "notes": ["The spectrum is that of independent particles, without local fields or spin–orbit coupling. The free electrons' damping isn't calculated, but taken as 0.1 eV. The transitions between bands are smeared by 0.1 eV, and their lifetimes, which would smooth peaks and dips, are left out.", "A reflectance is a flat surface's at normal incidence, and the colour is that of its mirror reflection in daylight. They and ε are means over polarisations. The film is free-standing and has that mean ε, and the sunlight is AM1.5G. The sphere is far smaller than the wavelength, and a value for a range is a mean over photon energy. The dip is the lowest clear local minimum from 390 to 750 nm, and its place is only rough.", "The lowest plasmon is taken as the first energy at which ε₁ rises through zero with an ε₂ under 2, or under 5 if that zero is sharp. The strongest peak of energy loss can lie far higher. Over 8 eV ε₁ often grazes zero, so the plasmon can be many eV wide, and another zero could have counted. Its energy hasn't been tested against measurement."], "values": {"unscreened_plasma_energy_of_free_electrons_eV": 3.75, "least_unscreened_plasma_energy_over_polarisations_eV": 3.52, "polarisation_of_plasmon_and_onset": "along c", "lowest_plasmon_eV": 12.16, "interband_onset_eV": null, "reflectance_percent": {"450 nm": 54, "550 nm": 51, "633 nm": 54, "650 nm": 54}, "permittivity_at_633_nm": {"ε1": 2.4, "ε2": 22}, "dip_in_reflectance": {"wavelength_nm": 520, "reflectance_percent": 50}, "interband_ε2": {"0.5 eV": 74, "0.75 eV": 67, "1 eV": 30, "1.25 eV": 24, "1.5 eV": 25, "2 eV": 22, "3 eV": 15, "5 eV": 7.6}, "colour_CIELAB": {"L*": 77, "a*": 4, "b*": -1, "C*": 4}, "sunlight_absorbed_by_an_opaque_piece_percent": 42, "daylight_through_a_10_nm_film_percent": 22, "width_of_hyperbolic_range_eV": 0.0, "absorption_of_a_small_sphere_in_water_um2_per_um3": {"400 to 700 nm": 14, "700 to 1350 nm": 5.0}, "mean_interband_ε2_from_800_to_2500_nm": 42}, "structure": {"cell": {"a": 5.613, "c": 5.905}, "sites": [["Y", "2d", "1/3", "2/3", 0.1526], ["Pt", "6i", 0.1727, 0.8273, 0.6927], ["Ge", "1a", 0, 0, 0]], "relaxed_in": "r²SCAN", "starting_structure": "a guess, made by putting other elements into another crystal's structure, and relaxing or resizing it with learned potentials"}, "ground_state": {"method": "r²SCAN", "program": "dft", "energy_above_hull_meV_per_atom": 0, "magnetic_order": "none"}, "notes_on_the_results": {"notes": ["The free electrons' plasma energy is 3.75 eV (3.5 across c and 4.2 along c). The plasmon is given for light polarised along c, where the crystal conducts best. That polarisation's ε₁ first rises through zero at 0.39 eV, but with an ε₂ of 117 that is too damped to count as a plasmon. The lowest zero that is sharp, or has little loss, is the plasmon at 12.16 eV.", "Up to 8 eV, the mean ε₂ of the transitions between bands has a local peak of 75 at 0.6 eV. For light polarised along c, the ε₂ of the transitions between bands is already over 1 at 0.3 eV, the lowest energy that is looked at, so no onset is given. A clear window, in which it stays under 1 just above the plasmon, is looked for only where the plasmon lies under 5 eV.", "At 633 nm, by axis, ε is 5.1 + 26i across c and −2.8 + 15i along c. Depending on the polarisation, it reflects 55% across c and 53% along c, a contrast of 3 points by the unrounded values.", "The absorption of a small sphere of it in water has no strong, clear peak between 0.5 and 5 eV, but rises to 68 μm² per μm³ by 5 eV. The sphere's plasmon needs ε₁ near −3.5 and a small ε₂.", "From 1.01 eV to 2.31 eV, ε₁ is negative for one polarisation and positive for another, and that is the widest of several such stretches. But to count as hyperbolic it has to be larger in size than ε₂ in both, and no such range is 0.05 eV wide. Within that stretch it comes nearest at 1.32 eV, where ε is 11 + 26i across c and −16 + 22i along c."]}, "run_times": {"this_property": ["r²SCAN single point with independent-particle optics (9 atoms, 486 k-points, 161 bands, k·p interpolation between the k-points): 2.0 min on 4 vCPUs (AMD EPYC)."]}}